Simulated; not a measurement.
{"formula": "SrNb2V2O11", "space_group": "Cm", "property": "piezoelectric response", "method": {"name": "r²SCAN, from the Berry phases and stresses of strained cells, the Born charges and the vibrations at Γ, at 0 K", "program": "dft", "known_error": "In our tests of r²SCAN on three crystals like wurtzite, d₃₃ was 2 to 20% from the measured one, and a soft crystal's coefficients, or those whose electrons' and atoms' parts largely cancel, can be much further off."}, "notes": ["The remaining notes are on the crystal's structure and ground state.", "In our tests on thirteen oxides of pentavalent V, the gap in r²SCAN was from 13% narrower than the measured one to 30% wider, and more often wider."], "structure": {"cell": {"a": 9.526, "b": 5.552, "c": 9.504, "beta": 109.22}, "sites": [["Sr", "2a", 0, 0, 0], ["Nb", "2a", 0.0863, 0, 0.3896], ["Nb", "2a", 0.8271, 0, 0.6116], ["V", "2a", 0.3659, 0, 0.185], ["V", "2a", 0.5735, 0, 0.8157], ["O", "2a", 0.2326, 0, 0.2714], ["O", "2a", 0.2718, 0, 1.0063], ["O", "2a", 0.5986, 0, -0.0057], ["O", "2a", 0.7466, 0, 0.7896], ["O", "2a", 0.9269, 0, 0.4687], ["O", "4b", 0.192, 0.2505, 0.5164], ["O", "4b", 0.4745, 0.2593, 0.2262], ["O", "4b", 0.4743, 0.2592, 0.7445]], "relaxed_in": "r²SCAN", "starting_structure": "a calculated one from the Open Quantum Materials Database"}, "values": {"largest_longitudinal_e_C_per_m2": null, "largest_longitudinal_d_pC_per_N": null, "largest_shear_d_pC_per_N": null, "size_of_hydrostatic_d_pC_per_N": null, "largest_longitudinal_g_mV_m_per_N": null, "largest_thickness_coupling_k2_percent": null, "largest_shear_thickness_coupling_k2_percent": null, "largest_clamped_film_e31f_C_per_m2": null, "largest_harvesting_figure_GPa": null, "e_C_per_m2": null, "d_pC_per_N": null}, "ground_state": {"method": "r²SCAN", "program": "dft", "energy_above_hull_meV_per_atom": 0, "magnetic_order": "none"}, "notes_on_the_results": {"notes": ["No reliable coefficients were found. A vibration at Γ is imaginary, at 41i cm⁻¹, so in r²SCAN the crystal would distort, unless zero-point motion or heat holds it. The response to a strain is given only at a minimum. That vibration's kinetic energy is 50% O and 42% Sr. Moving the atoms along the vibration at 41i cm⁻¹ would lower the space group to P1."]}, "run_times": {"this_property": ["r²SCAN DFPT Γ-point phonons, permittivity and Born charges with their ground state (16 atoms, 64 k-points, 64-point k-mesh for the density and further k-points of its own for the field's response): 40 s on 16 vCPUs (AMD EPYC)."]}}